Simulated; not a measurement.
{"formula": "Cs3Ta2AsS11", "space_group": "P2_1/c", "property": "electric field gradients and quadrupole couplings", "method": {"name": "r²SCAN+rVV10", "program": "dft", "known_error": "In our tests on 74 crystals, 83 quadrupole couplings of various elements lay typically 10% from the measured ones, and within 25% four times in five, though small ones can be far off."}, "notes": ["The gradients are for atoms at rest. Vzz is the tensor's principal value of largest size. A coupling is the size of eQVzz/h, for the isotope's tabulated quadrupole moment Q (Stone, IAEA, INDC(NDS)-0833, 2021). A site's number counts its element's sites in the structure's order.", "Spin–orbit coupling is left out, which can move the gradients at and beside Ta. In our tests it moved some heavy elements' by next to nothing, and Bi's in Bi₂Se₃ by over half.", "The remaining notes are on the crystal's structure and ground state.", "The gap in r²SCAN+rVV10 is typically 20 to 30% too narrow, by our tests."], "caution": "Some of these results are doubtful; see the notes after them.", "values": {"sites": {"Cs1": {"Vzz_1e21_V_per_m2": 5.89, "asymmetry": 0.57, "isotope": "133Cs", "quadrupole_coupling_size_MHz": 0.489, "highest_NQR_line_MHz": 0.101}, "Cs2": {"Vzz_1e21_V_per_m2": -4.76, "asymmetry": 0.26, "isotope": "133Cs", "quadrupole_coupling_size_MHz": 0.395, "highest_NQR_line_MHz": 0.084}, "Cs3": {"Vzz_1e21_V_per_m2": 4.79, "asymmetry": 0.36, "isotope": "133Cs", "quadrupole_coupling_size_MHz": 0.397, "highest_NQR_line_MHz": 0.084}, "Ta1": {"Vzz_1e21_V_per_m2": 11.7, "asymmetry": 0.12, "isotope": "181Ta", "quadrupole_coupling_size_MHz": 896, "highest_NQR_line_MHz": 192}, "Ta2": {"Vzz_1e21_V_per_m2": 6.55, "asymmetry": 0.41, "isotope": "181Ta", "quadrupole_coupling_size_MHz": 502, "highest_NQR_line_MHz": 106}, "As": {"Vzz_1e21_V_per_m2": -18.9, "asymmetry": 0.48, "Vzz_axis": "at 54° to its shortest bond (to S)", "isotope": "75As", "quadrupole_coupling_size_MHz": 142, "highest_NQR_line_MHz": 73.9}, "S1": {"Vzz_1e21_V_per_m2": 14.3, "asymmetry": 0.63, "isotope": "33S", "quadrupole_coupling_size_MHz": 23.9, "highest_NQR_line_MHz": 12.7}, "S2": {"Vzz_1e21_V_per_m2": -2.81, "asymmetry": 0.88, "isotope": "33S", "quadrupole_coupling_size_MHz": 4.72, "highest_NQR_line_MHz": 2.65}, "S3": {"Vzz_1e21_V_per_m2": 22.0, "asymmetry": 0.61, "isotope": "33S", "quadrupole_coupling_size_MHz": 37.0, "highest_NQR_line_MHz": 19.6}, "S4": {"Vzz_1e21_V_per_m2": 21.9, "asymmetry": 0.41, "isotope": "33S", "quadrupole_coupling_size_MHz": 36.7, "highest_NQR_line_MHz": 18.9}, "S5": {"Vzz_1e21_V_per_m2": 15.9, "asymmetry": 0.47, "isotope": "33S", "quadrupole_coupling_size_MHz": 26.7, "highest_NQR_line_MHz": 13.8}, "S6": {"Vzz_1e21_V_per_m2": 20.7, "asymmetry": 0.21, "isotope": "33S", "quadrupole_coupling_size_MHz": 34.8, "highest_NQR_line_MHz": 17.5}, "S7": {"Vzz_1e21_V_per_m2": 15.3, "asymmetry": 0.64, "isotope": "33S", "quadrupole_coupling_size_MHz": 25.6, "highest_NQR_line_MHz": 13.7}, "S8": {"Vzz_1e21_V_per_m2": 21.9, "asymmetry": 0.48, "isotope": "33S", "quadrupole_coupling_size_MHz": 36.8, "highest_NQR_line_MHz": 19.1}, "S9": {"Vzz_1e21_V_per_m2": 23.9, "asymmetry": 0.49, "isotope": "33S", "quadrupole_coupling_size_MHz": 40.1, "highest_NQR_line_MHz": 20.9}, "S10": {"Vzz_1e21_V_per_m2": -3.76, "asymmetry": 0.46, "isotope": "33S", "quadrupole_coupling_size_MHz": 6.31, "highest_NQR_line_MHz": 3.26}, "S11": {"Vzz_1e21_V_per_m2": 23.1, "asymmetry": 0.55, "isotope": "33S", "quadrupole_coupling_size_MHz": 38.7, "highest_NQR_line_MHz": 20.3}}}, "structure": {"cell": {"a": 9.626, "b": 13.636, "c": 16.361, "beta": 116.82}, "sites": [["Cs", "4e", 0.0534, 0.0977, 0.1844], ["Cs", "4e", 0.1857, 0.5773, 0.96], ["Cs", "4e", 0.4382, 0.0423, 0.8103], ["Ta", "4e", 0.0936, 0.1943, 0.9036], ["Ta", "4e", 0.4477, 0.2049, 0.5779], ["As", "4e", 0.2683, 0.7004, 0.1928], ["S", "4e", 0.0242, 0.6351, 0.1254], ["S", "4e", 0.0592, 0.1402, 0.7677], ["S", "4e", 0.1506, 0.0534, 0.005], ["S", "4e", 0.1896, 0.2038, 0.5766], ["S", "4e", 0.1766, 0.6586, 0.6181], ["S", "4e", 0.2968, 0.1752, 0.41], ["S", "4e", 0.2989, 0.7106, 0.3375], ["S", "4e", 0.3419, 0.1106, 0.9951], ["S", "4e", 0.3689, 0.2278, 0.1897], ["S", "4e", 0.4721, 0.5527, 0.8762], ["S", "4e", 0.4858, 0.7375, 0.0492]], "relaxed_in": "r²SCAN+rVV10", "starting_structure": "a calculated one from the Materials Cloud three-dimensional crystals database, as copied in the data set Massive Atomic Diversity"}, "ground_state": {"method": "r²SCAN+rVV10", "program": "dft", "energy_above_hull_meV_per_atom": 0, "magnetic_order": "none"}, "notes_on_the_results": {"notes": ["By Löwdin's projections, As's p orbital along the axis of Vzz holds 1.14 electrons, and the two across it 0.83 each on average. These counts move charge from anions to cations, so they compare only between sites with like neighbours, and to about 0.03 electron. In our tests such counts followed large changes of a gradient, but not always those of about 10%.", "Where the asymmetry is near 1, Vzz's sign and axis say little."]}, "run_times": {"this_property": ["r²SCAN+rVV10 single point with electric field gradients (68 atoms, 24 k-points): 95 s on 16 vCPUs (Intel Xeon).", "r²SCAN+rVV10 single point (68 atoms, 24 k-points): 2.8 min on 16 vCPUs (Intel Xeon).", "Together these used 70 vCPU-minutes."]}}